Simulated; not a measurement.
{"formula": "CuHg2BS4", "space_group": "I-4", "property": "Seebeck coefficient against doping and temperature", "of": {"carriers": "holes"}, "method": {"name": "Boltzmann equation at a constant relaxation time, on HSE06's bands with spin–orbit coupling, as our own script fitted them to its levels and r²SCAN's", "program": "The DFT code and BoltzTraP2 26.3.1", "known_error": "In our tests on 16 doped crystals with gaps under 1 eV in r²SCAN, it missed 66 measured coefficients by 20 μV/K in the median, and nine in ten by under 70."}, "notes": ["BoltzTraP2 interpolated the bands from 314 k-points that symmetry leaves distinct, and misses further points near the edges by about 2 meV.", "Each mass is that of one parabolic band with as many holes and the same conductivity or Seebeck coefficient.", "The values without an axis are for grains of all orientations side by side.", "While one sign of carrier conducts, the coefficient depends on how the relaxation time changes with energy, and not on its length. The second set of values has scattering in proportion to the density of states, which in doped crystals missed measurements by more, nearly always falling short, and sometimes had the wrong sign.", "Doping only moves the Fermi level in the static crystal's bands, which is crude at 10²¹ per cm³. Phonon drag and polarons are left out, and whether the crystal can be so doped or so heated isn't calculated.", "The remaining notes are on the crystal's structure and ground state.", "r²SCAN puts Cu's and Ag's filled d levels too high, so such a compound's gap is typically 0.6 to 1.1 eV too narrow, and can close."], "caution": "Some of these results are doubtful; see the notes after them.", "values": {"net_doping_per_cm3": [1e+18, 1e+19, 1e+20, 1e+21], "seebeck_coefficient_microvolt_per_K": {"300 K": [558, 362, 194, 98], "600 K": [711, 513, 322, 161], "900 K": [773, 580, 384, 199]}, "seebeck_coefficient_with_scattering_by_density_of_states_microvolt_per_K": {"300 K": [466, 270, 97, 28], "600 K": [586, 388, 200, 66], "900 K": [492, 467, 275, 112]}, "seebeck_coefficient_by_axis_microvolt_per_K": {"a": {"300 K": [557, 362, 194, 106], "600 K": [717, 520, 330, 169], "900 K": [779, 586, 390, 204]}, "c": {"300 K": [558, 363, 194, 86], "600 K": [700, 503, 312, 148], "900 K": [765, 569, 373, 190]}}, "conductivity_over_relaxation_time_1e18_per_ohm_m_s": {"300 K": [0.032, 0.32, 3.1, 27], "600 K": [0.027, 0.27, 2.7, 24], "900 K": [0.023, 0.23, 2.2, 21]}, "conductivity_over_relaxation_time_by_axis_1e18_per_ohm_m_s": {"a": {"300 K": [0.029, 0.29, 2.7, 25], "600 K": [0.025, 0.25, 2.5, 23], "900 K": [0.021, 0.21, 2.1, 20]}, "c": {"300 K": [0.039, 0.39, 3.8, 32], "600 K": [0.032, 0.32, 3.1, 27], "900 K": [0.025, 0.25, 2.5, 22]}}, "undoped_seebeck_coefficient_microvolt_per_K": {"900 K": -474}, "undoped_seebeck_coefficient_with_scattering_by_density_of_states_microvolt_per_K": {"900 K": -682}, "undoped_seebeck_coefficient_by_axis_microvolt_per_K": {"a": {"900 K": -524}, "c": {"900 K": -323}}, "undoped_conductivity_over_relaxation_time_1e18_per_ohm_m_s": {"900 K": 0.0031}, "undoped_conductivity_over_relaxation_time_by_axis_1e18_per_ohm_m_s": {"a": {"900 K": 0.0035}, "c": {"900 K": 0.0023}}, "undoped_carriers_of_each_sign_per_cm3": {"900 K": 2.1e+16}, "fermi_level_below_the_valence_band_top_eV": {"300 K": [-0.09, -0.03, 0.04, 0.16], "600 K": [-0.27, -0.15, -0.02, 0.13], "900 K": [-0.48, -0.3, -0.12, 0.08]}, "conductivity_mass_in_electron_masses": {"300 K": [0.87, 0.88, 0.92, 1.0], "600 K": [1.0, 1.0, 1.1, 1.2], "900 K": [1.2, 1.2, 1.3, 1.4]}, "seebeck_mass_in_electron_masses": {"300 K": [1.6, 1.7, 2.0, 3.5], "600 K": [2.7, 2.7, 2.8, 3.4], "900 K": [3.0, 3.0, 3.1, 3.2]}, "highest_power_factor_over_relaxation_time_1e10_W_per_m_K2_s": {"300 K": 26, "600 K": 62, "900 K": 81}, "doping_at_that_power_factor_per_cm3": {"300 K": 1e+21, "600 K": 1e+21, "900 K": 1e+21}, "seebeck_coefficient_at_that_power_factor_microvolt_per_K": {"300 K": 98, "600 K": 161, "900 K": 199}, "with_a_coefficient_of_at_least_100_microvolt_per_K": {"highest_power_factor_over_relaxation_time_1e10_W_per_m_K2_s": {"300 K": 26}, "doping_at_that_power_factor_per_cm3": {"300 K": 9e+20}, "seebeck_coefficient_at_that_power_factor_microvolt_per_K": {"300 K": 101}}, "gap_of_these_bands_eV": 1.27}, "structure": {"cell": {"a": 5.493, "c": 10.195}, "sites": [["Cu", "2a", 0, 0, 0], ["Hg", "2b", 0, 0, 0.5], ["Hg", "2c", 0, 0.5, 0.25], ["B", "2d", 0, 0.5, 0.75], ["S", "8g", 0.1786, 0.2794, 0.8638]], "relaxed_in": "r²SCAN", "starting_structure": "a calculated one from the Alexandria database"}, "ground_state": {"method": "r²SCAN", "program": "dft", "energy_above_hull_meV_per_atom": 34, "magnetic_order": "none"}, "notes_on_the_results": {"notes": ["The bands are r²SCAN's, corrected by a fit to HSE06's own levels at 51 k-points. Near the edges the fit misses a point that is left out of it by about 3 meV, on average.", "The bands have a gap of 1.27 eV, against a gap of 0.43 eV in r²SCAN with spin–orbit coupling.", "Within 0.3 eV of their top, the valence bands have maxima at Γ (one valley, shared by 2 bands), at a point near k = (0.6, 0, 0) (4 valleys, in one spin–orbit branch, 0.12 eV lower), at Γ (one valley, 0.16 eV lower), at the zone-boundary point k = (0.5, 0.5, 0.5) (2 valleys, in one spin–orbit branch, 0.18 eV lower) and further off at other points. Here k is in the reciprocal axes of the conventional cell. Valleys with a barrier of under 15 meV between them count as one. Where the coupling parts the spins, a valley that is named for a point may lie beside it.", "At 900 K and light doping, the undoped crystal's own electrons and holes shrink the second set's values, which then hang on the gap.", "The undoped values hang on the gap, and the coefficient above all on the assumption that electrons and holes have the same relaxation time. At 900 K they hold only for a perfect crystal, since a real one's defects can outnumber so few carriers. At 300 and 600 K the gap is too wide for the sums to give them.", "The highest power factor is sought among the dopings of 10¹⁷ to 10²¹ per cm³ that give the coefficient the carriers' own sign, and leave the Fermi level within 0.5 eV of the gap. At 300, 600 and 900 K it is still rising at one of those limits. At 300 K its coefficient is under 100 μV/K in size, so the carriers' own conduction of heat would leave a poor thermoelectric."]}, "run_times": {"this_property": ["r²SCAN+SOC single point with band energies, 7 runs (8 atoms, 128 k-points): from 12 s (bands at 6 k-points) to 35 s (bands at 153 k-points) on 16 vCPUs (AMD EPYC), summing to 2.2 min.", "Gaussian-process model of a hybrid's correction to the bands, 3 runs: 1 to 3 s each on 4 vCPUs (AMD EPYC), summing to 6 s.", "HSE06+SOC single point with band energies, 2 runs (8 atoms, 3×3×3 k-mesh, light settings): 1.8 min (bands at 20 k-points) and 2.9 min (bands at 25 k-points) on 16 vCPUs (AMD EPYC).", "BoltzTraP2, band interpolation and Boltzmann transport (8 atoms, 10 bands, 314 irreducible k-points): 19 s on 4 vCPUs (AMD EPYC).", "BoltzTraP2, band interpolation and search for valleys (8 atoms, 10 bands, 314 irreducible k-points): 19 s on 4 vCPUs (AMD EPYC).", "Together these used 1.9 vCPU-hours."]}}